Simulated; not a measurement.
{"formula": "YMg2Cr3S8", "space_group": "R-3m", "property": "dielectric response", "method": {"name": "r²SCAN finite displacements for the vibrations and the Born charges, by forces and Berry phases, and HSE06 perturbation theory for the electronic permittivity, at 0 K, in its magnetic order", "program": "dft", "known_error": "In our tests of this method on magnetic insulators in which HSE06 gave a value, most of them with a U, the electronic permittivity was typically 5% from the measured one (12 crystals, whose mean errors reached 10%), and the static one typically 7% (15, many measured at room temperature, whose mean errors reached 21%)."}, "notes": ["Perturbation theory here doesn't take r²SCAN with spin, so the electronic permittivity is HSE06's, on the same structure.", "The indices and the reflectance, at normal incidence, hold well below the gap and above the vibrations, and the polarisability is by Clausius and Mossotti's relation. A single permittivity is a mean over directions, and the single index and the reflectance follow from the mean electronic permittivity. The principal indices are listed lowest first, and the birefringence is their spread.", "Tensors have x along a and y in the plane of a and b, and a Born tensor is that of the atom at its site's listed position, with a row for each direction of the field. An element's sites are numbered in the structure's order.", "The listed frequencies are harmonic, at Γ and transverse, with each degenerate set given once. Stability away from Γ wasn't calculated.", "The remaining notes are on the crystal's structure and ground state.", "r²SCAN can choose the wrong magnetic order, or give one to a crystal that really has none."], "caution": "The crystal's structure or ground state is in some doubt; see the notes after the results.", "structure": {"cell": {"a": 7.322, "c": 18.297}, "sites": [["Y", "3a", 0, 0, 0], ["Mg", "6c", 0, 0, 0.3755], ["Cr", "9d", 0.5, 0, 0.5], ["S", "6c", 0, 0, 0.2374], ["S", "18h", 0.1587, 0.8413, 0.0961]], "relaxed_in": "r²SCAN", "starting_structure": "a calculated one from the Materials Project"}, "values": {"static_permittivity": 10.4, "electronic_permittivity": 6.11, "ionic_permittivity": 4.27, "refractive_index": 2.47, "principal_refractive_indices": [2.378, 2.518, 2.518], "birefringence": 0.139, "reflectance_below_the_gap": 0.18, "electronic_polarisability_Å3_per_formula_unit": 42.6, "static_permittivity_tensor": [[10.5, 0, 0], [0, 10.5, 0], [0, 0, 10.2]], "electronic_permittivity_tensor": [[6.34, 0, 0], [0, 6.34, 0], [0, 0, 5.66]], "born_charges_e": [{"site": "Y", "mean": 3.67, "tensor": [[2.48, 0, 0], [0, 2.48, 0], [0, 0, 6.04]]}, {"site": "Mg", "mean": 2.31, "tensor": [[2.15, 0, 0], [0, 2.15, 0], [0, 0, 2.64]]}, {"site": "Cr", "mean": 2.28, "tensor": [[2.08, 0, 0], [0, 3.5, -0.51], [0, -0.45, 1.27]]}, {"site": "S1", "mean": -1.8, "tensor": [[-1.84, 0, 0], [0, -1.84, 0], [0, 0, -1.72]]}, {"site": "S2", "mean": -1.92, "tensor": [[-1.79, -0.21, 0.19], [-0.21, -2.03, -0.11], [0.17, -0.1, -1.95]]}], "infrared_active_frequencies_cm-1": [95, 110, 138, 179, 254, 260, 272, 281, 285, 291, 301, 323, 366, 368], "permittivity_that_each_adds": [0.29, 0.04, 0.34, 0.02, 0.84, 0.11, 0.19, 0.59, 0.39, 0.13, 0.45, 0.24, 0.58, 0.09], "other_optical_frequencies_cm-1": [129, 171, 183, 217, 225, 247, 275, 282, 297, 326, 369, 377], "highest_polar_longitudinal_frequency_cm-1": 405}, "ground_state": {"method": "r²SCAN", "program": "dft", "energy_above_hull_meV_per_atom": 53, "magnetic_order": "antiferromagnetic"}, "notes_on_the_results": {"notes": ["Of the 4.27 that the ions add to the mean permittivity, 0.84 comes from the vibration at 254 cm⁻¹ (kinetic energy 45% S, 31% Y, 13% Mg and 11% Cr), 0.59 from that at 281 cm⁻¹ (60% S and 29% Cr) and 0.58 from that at 366 cm⁻¹ (64% S, 20% Mg and 12% Cr). The lowest vibration that adds 0.1 or more is at 95 cm⁻¹ (54% Y, 28% S and 19% Cr), and adds 0.29. The polar vibrations' mean frequency, weighted by what each adds and taken over inverse squares, is 210 cm⁻¹.", "The lowest optical vibration's kinetic energy is 54% Y, 28% S and 19% Cr, and the highest one's 88% S and 12% Mg.", "The structure's symmetry forbids piezoelectricity.", "For comparison, the crystal was relaxed again and calculated wholly in PBEsol, with a U of 2.8 eV on Cr. Its volume there is 1.3% smaller. Its gap on the k-mesh is then 1.34 eV. That gives a mean electronic permittivity of 7.47 and a static one of 11.6, with the lowest vibration at 85 cm⁻¹. That relaxation, and any run in PBEsol with phonons or Berry phases, count in this record's times, but not in its values.", "The remaining notes are on the crystal's structure and ground state.", "Without a U, the gap in r²SCAN of a compound with moments on an open d shell can be several times too narrow."]}, "run_times": {"this_property": ["r²SCAN finite-difference Γ-point phonons with their ground state (28 atoms, 32 k-points, spin-polarised): 5.2 min on 16 vCPUs (AMD EPYC).", "r²SCAN single point with Berry-phase polarisation, 12 runs (28 atoms, 4×4×4 k-mesh, spin-polarised): 13 to 65 s each on 16 vCPUs, summing to 6.8 min.", "HSE06 single point (28 atoms, 16 k-points, spin-polarised): 67 s on 16 vCPUs (AMD EPYC).", "HSE06 DFPT permittivity and Born charges with their ground state (28 atoms, 16 k-points, further k-points of its own for the field's response, spin-polarised): 21 min on 32 vCPUs (Intel Xeon).", "PBEsol+U single point, 2 runs (28 atoms, spin-polarised): 11 s (25 k-points) and 31 s (75 k-points) on 4 vCPUs (AMD EPYC).", "PBEsol+U relaxation (28 atoms, 25 k-points, spin-polarised, 5 steps): 49 s on 4 vCPUs (Intel Xeon Platinum 8375C).", "PBEsol+U single point with band energies, 2 runs (28 atoms, 75 k-points, spin-polarised): 45 s (bands at 28 k-points) and 94 s (bands at 20 k-points) on 4 vCPUs.", "PBEsol+U single point with band energies (28 atoms, 75 k-points, bands at 15 k-points, spin-polarised): 10 s on 16 vCPUs (AMD EPYC).", "PBEsol+U DFPT Γ-point phonons, permittivity and Born charges with their ground state (28 atoms, 49 k-points, further k-points of its own for the field's response, spin-polarised): 4.4 min on 16 vCPUs (AMD EPYC).", "Together these used 16 vCPU-hours."]}}